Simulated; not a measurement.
{"formula": "Cu6Hg3As4S12", "space_group": "R3", "property": "refractive index and optical absorption", "method": {"name": "r²SCAN by independent particles, moved to HSE06's gap, without excitons, local fields, phonons or spin–orbit coupling", "program": "dft", "known_error": "In our tests on 54 crystals with direct gaps over 1.2 eV, it missed the refractive index measured below the gap by 3% on average, while Abbe numbers were about a quarter too high, and absorption near the edge was often only half the measured."}, "notes": ["The onsets share the error of HSE06's gap. In our tests on 80 compounds of Cu or Ag, HSE06 missed the measured gap by 0.35 eV on average, and was usually too narrow.", "The remaining notes are on the crystal's structure and ground state.", "r²SCAN puts Cu's and Ag's filled d levels too high, so such a compound's gap is typically 0.6 to 1.1 eV too narrow, and can close."], "caution": "Some of these results are doubtful; see the notes after them.", "structure": {"cell": {"a": 13.78, "c": 9.332}, "sites": [["Cu", "9b", 0.0347, 0.5964, 0], ["Cu", "9b", 0.0515, 0.1551, 0.6728], ["Hg", "9b", 0.109, 0.3638, 0.9971], ["As", "3a", 0, 0, 0.3093], ["As", "9b", 0.1698, 0.1164, 0.9906], ["S", "9b", 0.0386, 0.6099, 0.754], ["S", "9b", 0.0588, 0.1665, 0.4266], ["S", "9b", 0.11, 0.3448, 0.7197], ["S", "9b", 0.1933, 0.1295, 0.7486]], "relaxed_in": "r²SCAN", "starting_structure": "a measured one from the Crystallography Open Database"}, "values": {"refractive_index_at_long_wavelengths": 3.08, "electronic_permittivity": 9.48, "refractive_index_at_589_nm": 3.51, "refractive_index_at_589_nm_by_polarisation": {"across c": 3.53, "along c": 3.48}, "birefringence_at_long_wavelengths": 0.001, "birefringence_at_589_nm": 0.053, "abbe_number": null, "onset_of_direct_absorption_at_1_per_μm_eV": 1.28, "onset_above_band_gap_eV": 0.03, "onset_of_direct_absorption_at_10_per_μm_eV": 1.94, "direct_absorption_at_589_nm_per_μm": 13, "efficiency_of_an_ideal_solar_cell_0.5_μm_thick_by_direct_absorption_percent": 31.8}, "ground_state": {"method": "r²SCAN", "program": "dft", "energy_above_hull_meV_per_atom": 29, "magnetic_order": "none"}, "notes_on_the_results": {"notes": ["Every transition is moved up by 0.72 eV, which makes the least direct gap 1.25 eV, as in HSE06. That is also its band gap.", "The transition across r²SCAN's least direct gap, at Γ, is allowed: its Kane energy 2|p|²/m is 2.21 eV, as a mean over polarisations (3.3 across c and 0.00 along c). That is summed over the 2 transitions within about 0.03 eV of the lowest. Another strong transition lies only 0.11 eV higher, and isn't counted.", "Some polarisation reaches 1 per μm at 1.26 eV, and at 1.37 eV all of them do, a spread of 0.11 eV. By axis, it is first reached at 1.26 eV across c and 1.37 eV along c.", "Up to 8 eV, the mean ε₂, smoothed by 0.1 eV, has a peak of 8.6 at 3.6 eV.", "Light of 589 nm lies above the direct gap, so the index there is the real part of a complex one, which we haven't tested and which can change fast with the wavelength. The mean index doesn't rise from 656 nm to 486, where it is 3.60 and 3.39, so it has no Abbe number.", "Sunlight (AM1.5G) offers 37.6 mA/cm² above the band gap of 1.25 eV, of which a film 500 nm thick on a mirror, with no reflection at its front, absorbs 36.2. With only the radiative loss of a perfect absorber with that gap, a film's efficiency would be 31.8%. That is as uncertain as the absorption near the edge.", "The shift exceeds the gap that it corrects, so the strength of the absorption near the edge is uncertain. If p, d or f levels of Hg form a band edge, spin–orbit coupling mixes them, which can shrink the spread between polarisations."]}, "run_times": {"this_property": ["HSE06 single point with band energies (25 atoms, 28 k-points, bands at 3 k-points): 2.5 min on 16 vCPUs (AMD EPYC).", "r²SCAN single point with independent-particle optics (25 atoms, 4×4×4 k-mesh, 251 bands, k·p interpolation between the k-points): 54 s on 16 vCPUs (AMD EPYC).", "r²SCAN single point with independent-particle optics (25 atoms, 4×4×4 k-mesh, 1 k-point for the optics, 36 empty bands): 30 s on 16 vCPUs (AMD EPYC).", "Together these used 62 vCPU-minutes."]}}